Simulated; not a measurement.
{"formula": "BeCN2", "space_group": "Cm", "property": "one free layer's structure and bands, and the energy to peel it off the crystal", "method": {"name": "r²SCAN+rVV10, with HSE06 for the gap that is marked so", "program": "dft", "known_error": "In our tests its exfoliation energies lay within the wide scatter of measurements for three crystals and 35% under the one measurement for a fourth, the gaps of 11 monolayers were on average a fifth narrower than tunnelling spectra give on a substrate (which itself narrows them), and the ionisation energies of three dichalcogenides were within 0.15 eV of the usual values on a substrate, so that with the narrow gaps their affinities came out 0.4 to 0.6 eV too large, while wide-gap BN's ionisation energy was 1.5 eV too small. Those tests were all without HSE06."}, "notes": ["The layer's values leave out spin–orbit coupling.", "The layer was relaxed with about 14 Å of vacuum between its images, keeping its symmetry, and wasn't tested for distortions or unstable vibrations. Its cell is converged to about 0.3% by its stress, with any steps made between relaxations in fixed cells.", "The space group and the ground state are the bulk crystal's, as are the sizes of the errors in the later notes, though their warnings about the method hold for the layer too.", "The remaining notes are on the crystal's structure and ground state.", "The gap in r²SCAN+rVV10 is typically 20 to 30% too narrow, by our tests."], "caution": "Some of these results are doubtful; see the notes after them.", "values": {"exfoliation_energy_meV_per_Å2": 22.0, "exfoliation_energy_meV_per_atom": 62, "layer_band_gap_eV": 2.81, "layer_gap_is_direct": false, "layer_least_direct_gap_eV": 3.38, "layer_valence_top_at": "Γ", "layer_conduction_bottom_at": "S", "layer_band_gap_hse06_eV": 3.93, "layer_ionisation_energy_eV": 4.85, "layer_electron_affinity_eV": 2.05, "layer_magnetic_order": "none", "layer_thickness_between_outermost_nuclei_Å": 0.0, "layer_strain_when_freed_percent": 0.0, "layer_spacing_in_the_crystal_Å": 3.16, "shortest_contact_between_layers_Å": 3.12}, "structure": {"free_layer": {"layer_group_in_its_standard_setting": "pm2m", "cell": {"a": 2.461, "b": 4.56, "gamma": 90.0}, "columns": ["element", "x", "y", "height_Å"], "atoms": [["Be", 0.0, 0.0996, 0.0], ["C", 0.5, 0.6177, 0.0], ["N", 0.0, 0.4571, 0.0], ["N", 0.5, 0.9005, 0.0]], "relaxed_in": "r²SCAN+rVV10"}, "bulk_crystal": {"cell": {"a": 6.622, "b": 2.461, "c": 4.56, "beta": 107.24}, "sites": [["Be", "2a", 0, 0, 0], ["C", "2a", 0.4977, 0, 0.4811], ["N", "2a", 0.0003, 0, 0.6427], ["N", "2a", 0.494, 0, 0.1969]], "relaxed_in": "r²SCAN+rVV10", "starting_structure": "a calculated one from the Alexandria database"}}, "ground_state": {"method": "r²SCAN+rVV10", "program": "dft", "energy_above_hull_meV_per_atom": 117, "magnetic_order": "none"}, "notes_on_the_results": {"notes": ["Where the edges lie is less sure than the gap, since other valleys may come close.", "In HSE06, by the DFT code, at the same positions and without spin–orbit coupling, the layer's gap is 3.93 eV, indirect by 0.42 eV. The crystal's gap in HSE06 is 3.76 eV.", "The shortest contact between the crystal's layers is Be–N, which may be partly a chemical bond, unlike those in the van der Waals crystals of our tests.", "The remaining notes are on the crystal's structure and ground state.", "The crystal lies 117 meV per atom above another structure of this formula, one from our own calculations in space group Cmc2_1."]}, "run_times": {"this_property": ["r²SCAN+rVV10 single point, 8 runs (4 atoms): from 5 s to 8 s (both of those: 405 k-points) on 4 vCPUs (AMD EPYC), summing to 48 s.", "r²SCAN+rVV10 relaxation in a fixed cell, 3 runs (4 atoms, 45 k-points, cell with vacuum): from 8 s (6 steps) to 8 s (5 steps) on 4 vCPUs (AMD EPYC), summing to 24 s.", "r²SCAN+rVV10 single point with band energies, 2 runs (4 atoms, 45 k-points, cell with vacuum): 10 s (bands at 19 k-points) and 12 s (bands at 95 k-points) on 4 vCPUs (AMD EPYC).", "HSE06 single point with band energies (4 atoms, 70 k-points, bands at 1 k-point): 13 s on 16 vCPUs (AMD EPYC).", "HSE06 single point (4 atoms, 288 k-points): 6 s on 16 vCPUs (AMD EPYC).", "Together these used 11 vCPU-minutes."]}}